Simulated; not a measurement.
{"formula": "Sc", "space_group": "Fm-3m", "property": "orbital make-up of the electronic states", "method": {"name": "r²SCAN, with Löwdin's projections of the states", "program": "our DFT code", "known_error": "In our tests on 61 crystals, our DFT code and VASP agreed within 0.05 eV on a centre and 1 point on a share nine times in ten, but another choice of orbitals often changes a share by 10 to 60% of itself, and typically moves a centre by 0.1 eV, or by 0.3 for an early metal's d and 0.7 for a metal's p."}, "notes": ["Our DFT code projects the states on free atoms' orbitals, made orthogonal by Löwdin's method, and our own script averages over energy, so counts and shares are approximate.", "A shell's centre is the mean energy of the middle 80% of its filled states, over all its element's atoms, and its marks are the means around their 10% and 90% points. Its count includes its share of the bonds, so a formally empty shell has one too.", "Energies are from the Fermi level, and states are counted down to −17 eV. A shell may have gaps between its marks, so its centre is a mean and needn't be a level. Weight in a distant band can pull a mark far out, and the centre too.", "Densities of states are of both spins, and are converged to about 5%, except beside narrow peaks and in dips. Those at the Fermi level are averaged over about 0.1 eV, so beside a steep edge they take in its tail.", "The rest of the states lies in shells that aren't named, such as most elements' outer s, or in no orbital, as between the atoms. Most metals' empty p shells aren't projected on, so their neighbours' counts and shares take in part of that weight.", "The d shell of Sc is wide enough to take in part of the neighbours' states, so its weight in the filled states and at the Fermi level can be too high.", "The remaining notes are on the crystal's structure and ground state.", "A real form can lie above another if it is made at high pressure or temperature. DFT can also misrank two forms, as r²SCAN puts rutile above anatase, and hcp Co above bcc.", "r²SCAN can give a metal moments that are too large, or that the real one lacks, and can choose the wrong order."], "values": {"filled_shells": {"Sc 3d": {"electrons_per_atom": 1.8, "centre_eV": -0.95, "lower_mark_eV": -2.1, "upper_mark_eV": -0.3}}, "states_at_the_fermi_level_per_eV_per_atom": 0.97, "mean_states_per_eV_per_atom_in_ranges_from_the_fermi_level": {"−1.5 to 0 eV": 1.2, "−0.3 to 0 eV": 0.79, "0 to 0.3 eV": 1.31, "0 to 1.5 eV": 1.67}, "shares_at_the_fermi_level_percent": {"Sc 3d": 86, "the rest": 14}, "states_at_the_fermi_level_per_eV_per_atom_of_its_element": {"Sc 3d": 0.84}}, "structure": {"cell": {"a": 4.673}, "sites": [["Sc", "4a", 0, 0, 0]], "relaxed_in": "r²SCAN", "starting_structure": "a calculated one from the Alexandria database"}, "ground_state": {"method": "r²SCAN", "program": "our DFT code", "energy_above_hull_meV_per_atom": 70, "magnetic_order": "ferromagnetic"}, "notes_on_the_results": {"notes": ["Within 1.5 eV of the Fermi level the density of states, per eV and atom and averaged over about 0.1 eV, is highest (2.46) at +1.40 eV. Within 1.5 eV of the Fermi level it is lowest (0.74) at −0.20 eV.", "The remaining notes are on the crystal's structure and ground state.", "Another structure of this formula, a measured one (COD 9011704) in space group P6_3/mmc, lies 70 meV per atom below the crystal."]}, "run_times": {"this_property": ["Our DFT code, r²SCAN single point with density of states (1 atom, 13×13×13 k-mesh, 24×24×24 k-mesh for the density of states, spin-polarised): 8 s on 4 vCPUs (Intel Xeon)."]}}